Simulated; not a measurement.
{"formula": "Sr2TiPd4Sb3", "space_group": "P-4m2", "property": "plasma frequency and Fermi velocity", "method": {"name": "r²SCAN", "program": "The DFT code and BoltzTraP2 26.3.1", "known_error": "In our tests on 28 metals, its plasma frequencies missed the measured ones by 13% in the median and were mostly too high, most of all in the magnets Fe and FeSn, at 1.7 and 2.6 times the measured."}, "notes": ["BoltzTraP2 interpolated the bands from 105 irreducible k-points. The sums over the Fermi surface are at 300 K, without spin–orbit coupling. The plasma frequency is Drude's, unscreened. All electrons are taken to have one mean free path λ, which isn't calculated. Correlations that make electrons heavier are left out.", "These are the figures of the magnetic order that is given, and can change much with that order.", "The remaining notes are on the crystal's structure and ground state.", "r²SCAN can give a metal moments that are too large, or that the real one lacks, and can choose the wrong order."], "values": {"plasma_frequency_eV": 2.67, "rms_fermi_velocity_1e5_m_per_s": 3.54, "resistivity_times_mean_free_path_1e-16_ohm_m2": 26.4, "lowest_plasma_frequency_eV": 1.84, "highest_plasma_frequency_eV": 3.0, "resistivity_times_mean_free_path_along_best_axis_1e-16_ohm_m2": 21.6, "resistivity_times_mean_free_path_along_worst_axis_1e-16_ohm_m2": 48.1, "spin_polarisation_of_current_percent": -29}, "structure": {"cell": {"a": 4.503, "c": 11.102}, "sites": [["Sr", "2g", 0, 0.5, 0.2602], ["Ti", "1a", 0, 0, 0], ["Pd", "1c", 0.5, 0.5, 0.5], ["Pd", "1d", 0, 0, 0.5], ["Pd", "2g", 0, 0.5, 0.8727], ["Sb", "1b", 0.5, 0.5, 0], ["Sb", "2g", 0, 0.5, 0.6327]], "relaxed_in": "r²SCAN", "starting_structure": "a calculated one from the Alexandria database"}, "ground_state": {"method": "r²SCAN", "program": "dft", "energy_above_hull_meV_per_atom": 72, "magnetic_order": "ferromagnetic"}, "notes_on_the_results": {"notes": ["The plasma frequency is 3.00 eV in the ab plane and 1.84 along c, with a root mean square of 2.67.", "The resistivity times λ is 21.6 × 10⁻¹⁶ Ω m² in the ab plane and 48.1 along c, with a harmonic mean of 26.4.", "The mean plasma frequency is 1.59 eV for the majority spin and 2.15 eV for the minority spin, which add in squares. In these sums the two spins have 0.21 and 0.28 states per eV and atom, with root-mean-square velocities of 3.23 and 3.75 × 10⁵ m/s. With one relaxation time, the current's spin polarisation is 29%, in favour of the minority spin."]}, "run_times": {"this_property": ["r²SCAN single point with band energies, 3 runs (10 atoms, 512 k-points, spin-polarised): from 33 s (bands at 42 k-points) to 67 s (bands at 320 k-points) on 16 vCPUs (AMD EPYC), summing to 2.5 min.", "BoltzTraP2, band interpolation and Boltzmann transport, 2 runs (10 atoms, 12 bands): 3 s (42 irreducible k-points) and 3 s (105 irreducible k-points) on 4 vCPUs (AMD EPYC).", "Together these used 40 vCPU-minutes."]}}